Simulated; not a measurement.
{"formula": "NdB6", "space_group": "Pm-3m", "property": "relaxed structure and ground state", "method": {"name": "PBE", "program": "VASP 6.6.1", "in_general": "The crystal is relaxed with density functional theory in VASP, a plane-wave PAW code, using PBE, a GGA functional, with spin. DFT starts from a learned potential's guess (PET-MAD or PET-OMat) where that lies near the starting structure, and from the starting structure too where the guess goes far. A few collinear magnetic orders are tried wherever a moment survives, and the relaxation keeps the starting symmetry unless such an order lowers it. All this is at 0 K, for perfectly ordered crystals, without zero-point energy, spin–orbit coupling, a Hubbard U or long-range dispersion forces. VASP gives the energies, forces and stresses, and our own optimiser moves the atoms and the cell, with the stress corrected for the finite cutoff.", "caveats": ["Holding 4f in the core can leave false steps in formation energy against La and Lu, which keep it in the valence. We haven't measured them in PBE. A frozen 4f shell overstates the lanthanides' contraction. In our r²SCAN tests against measured cells, insulators' volumes were typically 2% too large with Pr or Nd and 1 to 2% too small with Dy to Tm, against 0.5% too large with Y, La or Lu.", "Our PAW files hold the 4f electrons of Nd in the core, as those of a trivalent ion, so its 4f moments and levels are left out unless a method treats that shell by name."]}, "notes": ["Nd is calculated as trivalent, with its 4f electrons held in the core, so their moment and levels are left out.", "Holding 4f in the core can leave false steps in formation energy against La and Lu, which keep it in the valence. We haven't measured them in PBE. A frozen 4f shell overstates the lanthanides' contraction. In our r²SCAN tests against measured cells, insulators' volumes were typically 2% too large with Pr or Nd and 1 to 2% too small with Dy to Tm, against 0.5% too large with Y, La or Lu."], "values": {"volume_Å3_per_atom": 10.08, "density_g_per_cm3": 4.92, "formation_energy_eV_per_atom": -0.474, "band_gap_eV": 0.0, "magnetic_order_without_4f_moments": "none"}, "structure": {"cell": {"a": 4.133}, "sites": [["Nd", "1a", 0, 0, 0], ["B", "6f", 0.1997, 0.5, 0.5]], "relaxed_in": "PBE", "starting_structure": "a measured one from the Crystallography Open Database", "before_relaxation": {"space_group": "Pm-3m", "cell": {"a": 4.128}, "sites": [["Nd", "1a", 0, 0, 0], ["B", "6f", 0.207, 0.5, 0.5]]}}, "measured": ["Measured at an unlisted temperature: a = 4.128 Å (Blum and Bertaut, Acta Crystallographica 7, 81, 1954; COD 2311004). The relaxed volume is 0.4% larger. In the measured cell, the relaxed fractional coordinates put every atom within 0.03 Å of its measured place."], "notes_on_the_results": {"notes": ["Relaxed NdB₆: space group Pm-3m, 7 atoms in the primitive cell, 10.08 Å³ per atom, 4.92 g/cm³", "Neighbours: Nd has 24 B at 3.04 Å. B has 5 B (1 at 1.65 and 4 at 1.76 Å) and 4 Nd at 3.04 Å.", "Formation energy: −0.474 eV per atom, from double hcp Nd (space group P6_3/mmc) and α-rhombohedral B (space group R-3m).", "Magnetism: no moments survive from a start with parallel spins. Nd's 4f moment is left out, since its 4f electrons are held in the core.", "Band gap (PBE): none, so it is a metal. The density of states at the Fermi level, averaged over about 0.1 eV, is 0.11 per eV per atom."]}, "run_times": {"this_calculation": ["VASP, PBE single point, 2 runs (7 atoms): 7 s (5×5×5 k-mesh, spin-polarised, light settings) and 10 s (686 k-points) on 16 vCPUs (AMD EPYC).", "The learned potential PET-OMat, finite-difference Hessian to precondition DFT's relaxation (7 atoms): 13 s on 4 vCPUs (AMD EPYC).", "VASP, PBE relaxation (7 atoms, 250 k-points, 2 steps): 13 s on 16 vCPUs (AMD EPYC).", "VASP, PBE single point with band energies (7 atoms, 686 k-points, bands at 78 k-points): 17 s on 16 vCPUs (AMD EPYC).", "Together these used 13 vCPU-minutes."]}}